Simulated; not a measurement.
{"formula": "Au2RuF8", "space_group": "P-1", "property": "Mössbauer parameters", "of": {"nucleus": "99Ru"}, "method": {"name": "r²SCAN+rVV10", "program": "dft", "known_error": "In our tests its isomer shifts missed 11 measured ones by 0.06 mm/s on average, of a range of 1.9."}, "notes": ["The parameters are for atoms at rest. Velocities are for the γ ray of 89.4 keV. The coupling is eQVzz, for the excited level's tabulated quadrupole moment Q of +231 mb (Stone, IAEA, INDC(NDS)-0833, 2021).", "The hyperfine field rests on the calculated magnetic order, leaves out its orbital and dipolar parts, which can be as large, and isn't given as a value. In our tests on two oxides, with parallel spins, it was 0.9 and 2.9 times the measured one.", "The isomer shift is against Ru metal, from the density at the nucleus by a straight line that is fitted to the measured shifts of 11 sites. Four of those are complex ions, which we calculated in salts of our own choice. We haven't compared this nucleus's calculated couplings with measured ones.", "Spin–orbit coupling is left out, which can move the gradients at and beside Au. In our tests it moved some heavy elements' by next to nothing, and Bi's in Bi₂Se₃ by over half.", "The gradients are those of the magnetic state, whose order, uneven filling of the orbitals or slight distortion can give a site a gradient or an asymmetry that the structure's symmetry forbids.", "The gradient at Ru depends on how its open d shell is filled, which spin–orbit coupling, left out here, can change. In our tests on four salts of Fe with nearly degenerate d orbitals, the splittings were mostly 1.6 to 3 times too large.", "Where the asymmetry is near 1, the signs and Vzz's axis say little.", "The remaining notes are on the crystal's structure and ground state.", "Without a U, r²SCAN+rVV10 can turn an insulating oxide or halide with moments into a metal.", "The magnetic orders were compared without spin–orbit coupling, which is strong on Ru, and can change which is lowest.", "r²SCAN+rVV10 can give a metal moments that are too large, or that the real one lacks, and can choose the wrong order."], "caution": "The crystal's structure or ground state is in some doubt; see the notes after the results.", "structure": {"cell": {"a": 5.43, "b": 6.144, "c": 5.459, "alpha": 98.36, "beta": 67.56, "gamma": 110.95}, "sites": [["Au", "2i", 0.2384, 0.5901, 0.5324], ["Ru", "1a", 0, 0, 0], ["F", "2i", 0.171, 0.9025, 0.6408], ["F", "2i", 0.2913, 0.2862, 0.941], ["F", "2i", 0.2026, 0.8658, 0.1029], ["F", "2i", 0.3446, 0.3051, 0.4172]], "relaxed_in": "r²SCAN+rVV10", "starting_structure": "a calculated one from the Alexandria database"}, "values": {"sites": {"Ru": {"isomer_shift_mm_per_s": -0.1, "quadrupole_coupling_mm_per_s": 0.83, "Vzz_1e21_V_per_m2": 10.8, "asymmetry": 0.85, "Vzz_axis": "towards a neighbouring F", "contact_hyperfine_field_T": null}}}, "ground_state": {"method": "r²SCAN+rVV10", "program": "dft", "energy_above_hull_meV_per_atom": 47, "magnetic_order": "antiferromagnetic"}, "notes_on_the_results": {"notes": ["At Ru the calculation gives a contact hyperfine field of size 50.8 T.", "By Löwdin's projections, Ru's d orbitals hold 5.67 electrons, and dxy + dx²−y² − (dxz + dyz)/2 − dz² is −0.01, with z along the axis of Vzz. These counts move charge from anions to cations, so they compare only between sites with like neighbours, and to about 0.03 electron. A positive imbalance makes Vzz more positive, but uneven p orbitals, which aren't counted, often outweigh it.", "The remaining notes are on the crystal's structure and ground state.", "The crystal's relaxation moved far from the starting structure.", "Spin–orbit coupling takes the ground state's density of states at the Fermi level from 0.12 to 0.16 per eV per atom."]}, "run_times": {"this_property": ["r²SCAN+rVV10 single point with electric field gradients, 2 runs (22 atoms, spin-polarised): 1.9 min (648 k-points) and 1.9 min (280 k-points) on 16 vCPUs (AMD EPYC).", "r²SCAN+rVV10 single point (22 atoms, 320 k-points, spin-polarised): 82 s on 16 vCPUs (AMD EPYC).", "Together these used 82 vCPU-minutes."]}}